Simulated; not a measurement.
{"step": "Ru(CH3)(CO)2* → Ru(CH3)(CO)* + CO*", "face": "Ru(0001)", "about": "Part of a network of reactions for the thermal atomic layer deposition of Ru on itself. The slab was cut from the crystal at rev-vdW-DF2's lattice (a = 2.711, c = 4.276 Å), and is 6.4 Å thick, with its lowest 50% of atoms held. In rev-vdW-DF2's tests of this slab with Cl, CO and an adatom, a finer k-mesh than the energies' moved an energy of adsorption by up to 0.01 eV (0.5%), a wider cell (where the site was the same) by 0.01 eV (0.6%), and more held layers by 0.07 eV (3.3%), where the percentages are of those energies' mean size.", "method": "Plane-wave PAW DFT in our DFT code. rev-vdW-DF2 made the structures and vibrations, from starts that learned potentials proposed, and r²SCAN+rVV10, optB88-vdW and RPBE are single points on those structures. optB88-vdW is close kin to rev-vdW-DF2, so their agreement shows little, and RPBE has no dispersion, so it binds large fragments too weakly. A star marks what is adsorbed. Each fragment is alone in its cell on a clean face, where a film that grows is crowded and rough. Energies are electronic, with no zero-point energy unless they say so. The slab is Ru64, with its lowest 32 atoms held, in a cell of 1.02 nm² by 25 Å, with a dipole correction. Its k-mesh is 2×2 shifted for structures and 3×3 shifted for energies, which are extrapolated from a Gaussian smearing of 0.2 eV. Each energy had a search for lower electronic states. rev-vdW-DF2's also tested for a magnet, and the other methods have spin only where it found one. Wavenumbers are with the slab held still, so by the reduced mass the stretch of a bond to one of its atoms is too low, by up to about half where that atom is much the lighter. Reactants and products are each at their lowest found, and apart, from runs that aren't among those timed here. Atoms count as bonded within 1.22 times the sum of their covalent radii plus 0.1 Å, and hollows of different stacking aren't told apart.", "search": "The learned potential PET-MAD began 18 scans and 40 guesses with the bonds half made, and refined the lowest, which it also tried at 24 other places. Another learned potential climbed from 32 copies of the lowest tops. DFT tried 4 of the lowest paths, and a lower one may exist. Moves between sites and conformers are taken to be faster than the step. One calculator jumped between all these structures, which is the likely cause of any warning on its trajectory's energy.", "known_errors": ["Against 15 barriers of small molecules on Ru, Rh, Ir and NiAl, derived from measurements (three are those of functionals that match molecular beams, one of them RPBE), the mean absolute error was 0.41 eV (46% of the mean size) in rev-vdW-DF2, 0.50 (55%) in r²SCAN+rVV10, 0.35 (39%) in optB88-vdW and 0.16 (18%) in RPBE. On average rev-vdW-DF2 put the 7 from the gas 0.56 eV (77%) too low, the 5 splittings on the surface 0.29 eV (31%) too low and the 3 recombinations 0.28 eV (22%) too high. In rev-vdW-DF2, 29 differences between them of over 0.2 eV (0.87 on average) were 58% off, and 86% had the right sign. So rev-vdW-DF2 missed our pass mark (0.2 eV and 25%, with differences under 50% off and 85% right in sign). RPBE met it. Trends between faces are barely tested. No measured case had a halogen, a precursor or a large ligand, or was on Mo or a silicide.", "In all 26 whole reactions that were checked against tabulated enthalpies (of metal halides, carbonyls and RuO₄), all four methods put the way from the gaseous precursor to the film too far uphill, by a mean 1.6 to 1.9 eV a molecule (47% to 57% of the mean size). Their spread doesn't show this error, and how it's shared among the steps is unknown.", "A random 162 steps were searched again on PET-MAD alone, about three times as hard and from another seed. In rev-vdW-DF2 its top was over 0.1 eV lower (about 14% of a typical barrier) in 24, and that much higher in 11. Only 10 of the lower ones were converged saddles that lead to the products, and those were at most 0.5 eV lower.", "As a test of the program alone, VASP made r²SCAN+rVV10 single points on the same structures for 1099 steps of smaller fragments without spin. Its barriers differed from our DFT code's by a mean 0.004 eV (0.6% of their mean size), and by at most 0.03."], "outcome": "The top is a saddle that was converged on DFT's forces, with a negative curvature along its mode. DFT relaxations from its two sides gave the structures before and after it. Those could stop at 0.05 eV/Å, so either may be a shelf and no true minimum.", "top_above_the_reactants_eV": {"rev-vdW-DF2": 0.3, "r²SCAN+rVV10": 0.29, "optB88-vdW": 0.24, "RPBE": 0.12, "range": "0.18 eV, 76% of their mean size (0.06 eV without RPBE)"}, "reaction_energy_eV": {"rev-vdW-DF2": -0.21, "r²SCAN+rVV10": -0.16, "optB88-vdW": -0.32, "RPBE": -0.58, "range": "0.42 eV, 132% of their mean size (0.16 eV without RPBE)", "signs": "agree"}, "rates": {"about": "By transition-state theory, at kT/h over the highest in free energy of the top and the two sides, with no tunnelling, diffusion or count of equivalent paths. Where two fragments meet, a constant is per site, and is to be multiplied by both coverages. The adsorbate's atoms vibrate harmonically on a rigid slab, with imaginary modes and those under 50 cm⁻¹ raised to that, which understates the entropy of what is loosely bound.", "°C": [200, 300, 400], "forward": {"rev-vdW-DF2_zero_point_change_to_the_top_eV": -0.01, "rev-vdW-DF2_prefactor_over_the_top_at_300_°C_per_s": "1.2e+13", "log10_rate_constant_per_s": {"rev-vdW-DF2": [9.9, 10.5, 10.9], "r²SCAN+rVV10": [10.0, 10.6, 11.0], "optB88-vdW": [10.6, 11.0, 11.4], "RPBE": [11.8, 12.0, 12.2], "range": [1.9, 1.5, 1.3], "range_without_RPBE": [0.7, 0.5, 0.5]}}, "backward": {"rev-vdW-DF2_zero_point_change_to_the_top_eV": -0.01, "rev-vdW-DF2_prefactor_over_the_top_at_300_°C_per_s": "4.8e+11", "log10_rate_constant_per_s": {"rev-vdW-DF2": [6.5, 7.4, 8.0], "r²SCAN+rVV10": [7.0, 7.8, 8.4], "optB88-vdW": [5.8, 6.8, 7.6], "RPBE": [4.3, 5.6, 6.5], "range": [2.7, 2.2, 1.9], "range_without_RPBE": [1.2, 1.0, 0.8]}}}, "in_rev-vdW-DF2": {"apart": {"Ru(CH3)(CO)2*": "Ru to 3 Ru; C to 2 Ru; O to 1 Ru; C to 3 Ru", "Ru(CH3)(CO)*": "Ru to 3 Ru; C to 1 Ru", "CO*": "C to 1 Ru"}, "along_the_path": {"before": {"eV_against_the_top_on_the_structures_mesh": -0.27, "parting_Ru1–O9_Å": 2.22, "bonded": "Ru to 3 Ru; C to 2 Ru; O to 1 Ru; C to 3 Ru"}, "top": {"eV_against_the_top_on_the_structures_mesh": 0.0, "parting_Ru1–O9_Å": 2.83, "bonded": "Ru to 3 Ru; C to 2 Ru; O to 1 Ru; C to 1 Ru"}, "after": {"eV_against_the_top_on_the_structures_mesh": -0.39, "parting_Ru1–O9_Å": 4.39, "bonded": "Ru to 3 Ru; C to 2 Ru; O to 1 Ru; C to 1 Ru"}}, "at_the_top": {"bonds_to_the_slab_Å": {"Ru1–Ru(s)": [2.47, 2.62, 2.63], "C6–Ru(s)": [2.05, 2.34], "O7–Ru(s)": [2.25], "C8–Ru(s)": [1.88]}, "own_bonds_Å": {"Ru1–C2": 2.06, "C2–H3": 1.11, "C2–H4": 1.1, "C2–H5": 1.1, "Ru1–C6": 1.92, "C6–O7": 1.24, "C8–O9": 1.18}, "bader_charge_e": -0.69, "bader_charges_e": {"Ru1": 0.42, "C2": -0.24, "H3": 0.02, "H4": 0.03, "H5": 0.03, "C6": 0.48, "O7": -1.07, "C8": 0.77, "O9": -1.14}, "work_function_eV": {"clean": 5.3, "with_it": 5.17}, "d_band_centre_of_the_bonded_atoms_when_clean_eV": -1.46, "largest_move_of_a_slab_atom_Å": 0.13, "wavenumbers_cm-1": "86i 37 60 92 102 124 131 159 170 258 316 347 378 412 447 489 516 543 631 1105 1343 1368 1481 1816 2895 2989 3042", "structure_Å": "Ru1 0.00 0.00 2.04; C2 -0.33 0.39 4.03; H3 0.15 -0.46 4.55; H4 0.10 1.35 4.37; H5 -1.42 0.37 4.19; C6 1.33 1.35 1.70; O7 2.36 1.79 2.22; C8 -2.03 -2.47 1.85; O9 -1.63 -2.14 2.91; Ru(s) -1.25 -0.56 -0.02; Ru(s) 1.56 -0.66 0.04; Ru(s) 0.10 1.79 0.12; Ru(s) 2.90 1.81 0.03; Ru(s) -2.56 -2.91 0.11"}}, "doubts": ["Some of these results are doubtful; see the notes after them."], "notes_on_the_results": {"doubts": ["Ru(CH3)(CO)2* has a ligand that touches its Ru only by another atom than the usual C, which is 2.61 Å away."]}, "run_times": ["a search for a fragment's poses with the learned potential PET-MAD (73 atoms): 1,259 s on 16 vCPUs (Intel Xeon).", "a search for a step's saddles with the learned potential PET-MAD (73 atoms): 1,664 s on 16 vCPUs (Intel Xeon).", "rev-vdW-DF2 search for a saddle and its ends in our DFT code, with the learned potential PET-MAD choosing the steps, 2 runs (73 atoms): 1,106 to 1,229 s each on 16 vCPUs (AMD EPYC).", "rev-vdW-DF2 relaxation of a slab in our DFT code (64 atoms): 29 s on 16 vCPUs (AMD EPYC).", "rev-vdW-DF2 single point on a slab in our DFT code, with a search for lower electronic states, 3 runs (64 to 73 atoms): 18 to 319 s each on 16 vCPUs (AMD EPYC).", "r²SCAN+rVV10 single point on a slab in our DFT code, with a search for lower electronic states, 2 runs (64 to 73 atoms): 115 to 154 s each on 16 vCPUs (AMD EPYC).", "optB88-vdW single point on a slab in our DFT code, with a search for lower electronic states, 2 runs (64 to 73 atoms): 35 to 76 s each on 16 vCPUs (AMD EPYC, Intel Xeon).", "RPBE single point on a slab in our DFT code, with a search for lower electronic states, 2 runs (64 to 73 atoms): 31 to 91 s each on 16 vCPUs (AMD EPYC, Intel Xeon).", "searches for saddles and their ends with a learned potential, and not DFT (73 atoms): 9 s on one shared H100.", "rev-vdW-DF2 force constants of an adsorbate by finite differences in our DFT code, 2 runs (73 atoms): 426 to 442 s each on 16 vCPUs (AMD EPYC)."]}